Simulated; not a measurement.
{"formula": "V2Co2Zn", "space_group": "P4/mbm", "property": "magnetic ordering temperature, exchange couplings and magnons", "method": {"name": "r²SCAN linear response, with a classical Monte Carlo", "program": "The DFT code and UppASD 6.0.2"}, "notes": ["The spins are turned slightly, with all the electrons free to relax, and the energy is mapped on E = −Σ J e·e over pairs of unit vectors, so a positive J favours parallel spins.", "The Curie–Weiss temperature is much rougher than an ordering temperature, and can have the wrong sign where couplings compete.", "A coupling's neighbours are the number of such pairs that an atom of its first site has, on average.", "The remaining notes are on the crystal's structure and ground state.", "r²SCAN puts the magnetic metals Cr, Fe and Co too low in energy beside many of their compounds, so one that has been made can seem unstable, most of all where that element is among its competing phases.", "r²SCAN can give a metal moments that are too large, or that the real one lacks, and can choose the wrong order."], "caution": "Some of these results are doubtful; see the notes after them.", "values": {"neel_temperature_K": 184, "mean_field_temperature_K": 232, "curie_weiss_temperature_K": -64, "model_keeps_the_order": true, "magnon_bandwidth_meV": 222, "fastest_magnon_speed_km_per_s": 73, "slowest_magnon_speed_km_per_s": 34, "mean_spins_by_hirshfeld_partitioning_μB": {"Co": 0.74}, "chief_couplings": [{"pair": "Co–Co", "distance_Å": 2.46, "neighbours": 1, "spins": "parallel", "J_meV": -7.4}, {"pair": "Co–Co", "distance_Å": 2.75, "neighbours": 2, "spins": "parallel", "J_meV": 6.87}, {"pair": "Co–Co", "distance_Å": 3.69, "neighbours": 4, "spins": "opposed", "J_meV": -6.67}, {"pair": "Co–Co", "distance_Å": 3.69, "neighbours": 2, "spins": "parallel", "J_meV": 0.86}, {"pair": "Co–Co", "distance_Å": 4.61, "neighbours": 8, "spins": "opposed", "J_meV": -1.41}, {"pair": "Co–Co", "distance_Å": 5.51, "neighbours": 2, "spins": "parallel", "J_meV": 4.79}, {"pair": "Co–Co", "distance_Å": 6.97, "neighbours": 1, "spins": "parallel", "J_meV": -3.64}]}, "structure": {"cell": {"a": 6.669, "c": 2.754}, "sites": [["V", "4g", 0.1678, 0.6678, 0], ["Co", "4h", 0.3697, 0.8697, 0.5], ["Zn", "2b", 0, 0, 0.5]], "relaxed_in": "r²SCAN", "starting_structure": "a calculated one from the Alexandria database"}, "ground_state": {"method": "r²SCAN", "program": "dft", "energy_above_hull_meV_per_atom": 128, "magnetic_order": "antiferromagnetic"}, "notes_on_the_results": {"notes": ["The state that began with all its spins parallel has lost its moments, and lies 11 meV per spin above this order in r²SCAN, which is far less than parallel spins do in the model. So its spins don't follow the model, and none of these values can be relied on.", "In this calculation it is a metal. The moment on V (0.15 μB) counts as induced, and not as a spin. Induced moments are by Hirshfeld's partitioning. The spins of Co are given the atoms' own moments, by Hirshfeld's partitioning, since the DFT code's figure for the moment that turns with each is much smaller, or of the other sign. The magnons depend on that choice, and are rough.", "All of one atom's couplings add up to: Co +60.0 meV. In such a sum each counts as positive where it favours this order. The model fades them out between 12 and 24 Å, and each sum is of the faded ones, though the chief couplings are given whole. In the model, parallel spins lie 38 meV per spin above this order, with the structure held.", "In the model this order is stable against every small turn, so no spiral, canting or other order lies lower.", "Moments this small change their size as they turn, which the model leaves out, so the temperatures may be wrong by a factor of two or more.", "The magnons are from linear spin-wave theory without anisotropy. The higher magnons would be broadened by the electrons' spin flips. The model holds these small moments at a fixed size, so its magnons may be far off.", "The response is on a k-mesh of 768 points, with a smearing of 0.1 eV.", "A metal's distant couplings converge slowly. In our test on 142 metals of up to 16 atoms, by the force theorem, a k-mesh 1.5 times as fine, with the couplings faded out by 36 Å, changed the mean-field temperature by a median 1%. It changed those stiffnesses and magnon speeds that we would give as values by a median 3%, and one in ten by over 14%, and it reversed the order's stability against small turns in 9 of the metals."]}, "run_times": {"this_property": ["r²SCAN single point (10 atoms, 112 k-points, spin-polarised, light settings): 13 s on 4 vCPUs (Intel Xeon).", "r²SCAN single point with exchange couplings (10 atoms, 768 k-points, spin-polarised): 21 min on 16 vCPUs (Intel Xeon).", "UppASD, classical Heisenberg Monte Carlo temperature scan with the model's ground state and spin waves (4 spins and 3,750 couplings per cell, supercells of some thousands of spins): 8.8 min on 4 vCPUs (AMD EPYC).", "Together these used 6.2 vCPU-hours."]}}